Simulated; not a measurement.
{"formula": "Ca2IrPt3Sn4", "space_group": "P-4m2", "property": "Bader charges", "method": {"name": "r²SCAN, with Bader's analysis of the density", "program": "our DFT code", "known_error": "In our tests on over 100 crystals, our DFT code's and VASP's mean charges of an element differed by 0.01 e in the median, and by about 0.3 e at most, in perchlorates, where our DFT code's match a calculation with all the electrons."}, "notes": ["Sites are numbered by element in the order of the structure's list, and are given only where an element's atoms differ by 0.05 e or more.", "A Bader charge is not an oxidation state: in a salt it's usually smaller, and in an alloy it also counts how the atoms share the space.", "Our own script averages the atoms' charges, and gives any maximum of the density on a bond between two like atoms of a non-metal or metalloid to those atoms.", "Electrons between the atoms, as in an electride, count as an atom's unless the density has a maximum there.", "The values leave out spin–orbit coupling."], "structure": {"cell": {"a": 4.378, "c": 11.346}, "sites": [["Ca", "2g", 0, 0.5, 0.2462], ["Ir", "1a", 0, 0, 0], ["Pt", "1b", 0.5, 0.5, 0], ["Pt", "2g", 0, 0.5, 0.6381], ["Sn", "1c", 0.5, 0.5, 0.5], ["Sn", "1d", 0, 0, 0.5], ["Sn", "2g", 0, 0.5, 0.8677]], "relaxed_in": "r²SCAN", "starting_structure": "a calculated one from the Alexandria database"}, "values": {"mean_charges_e": {"Ca": 1.46, "Ir": -0.95, "Pt": -1.35, "Sn": 0.52}, "charges_of_unlike_sites_e": {"Pt1": -0.98, "Pt2": -1.54, "Sn1": 0.55, "Sn2": 0.55, "Sn3": 0.49}, "mean_basin_volumes_Å3": {"Ca": 14.5, "Ir": 24.9, "Pt": 27.2, "Sn": 20.5}}, "ground_state": {"method": "r²SCAN", "program": "our DFT code", "energy_above_hull_meV_per_atom": 59, "magnetic_order": "none"}, "run_times": {"this_property": ["Our DFT code, r²SCAN single point with Bader charges (10 atoms, 384 k-points): 67 s on 4 vCPUs (Intel Xeon)."]}}